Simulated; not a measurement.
{"formula": "URhIn", "space_group": "P-62m", "property": "surface energy and work function", "of": {"face": "(1 0 -1 0)", "termination": "U, with Rh at 0.49 Å beneath it as cut"}, "method": {"name": "r²SCAN on a slab", "program": "dft", "known_error": "In our r²SCAN tests on four faces of Fe and Ni, work functions were 0.25 to 1.0 eV too low, and Fe's mean surface energy matched measurement; other magnets' are untested."}, "notes": ["The slab was started in the crystal's magnetic order, and no other was tried at the face.", "Its f electrons can settle in other orbitals than the crystal's, which isn't checked directly. In our tests that moved a metal's surface energy by about 0.1 J/m², and made an oxide's far too high.", "The surface stress is rough: in our test on one face of a metal, it went from 0.8 to 1.9 N/m with the mesh and the thickness.", "The moments are sizes, for each element's outermost atoms, however deep those lie. Each is within a sphere whose radius is about 0.4 of its atom's shortest bond, so a change in that bond at the face changes the value by that alone.", "The slab is bare and stoichiometric. A learned potential (PET-OMat) chose its cut and starting positions, from which r²SCAN relaxed it. A reconstruction may have been missed, and no other thickness was tried.", "The values leave out spin–orbit coupling.", "The remaining notes are on the crystal's structure and ground state.", "A partly filled 5f shell has several states in r²SCAN, and a calculation can end in one that is up to 0.1 eV per atom above the lowest, with another gap and another ranking of the magnetic orders. In our tests, r²SCAN's volumes for metals with moments on uranium ran from 4% too small to 7% too large.", "DFT can miss strong correlation in the 5f bands of uranium, so the real states at the Fermi level may be quite different.", "r²SCAN can give a metal moments that are too large, or that the real one lacks, and can choose the wrong order."], "caution": "Some of these results are doubtful; see the notes after them.", "structure": {"cell": {"a": 7.492, "c": 3.949}, "sites": [["U", "3f", 0.4144, 0, 0], ["Rh", "1a", 0, 0, 0], ["Rh", "2d", "1/3", "2/3", 0.5], ["In", "3g", 0.749, 0, 0.5]], "relaxed_in": "r²SCAN", "starting_structure": "a calculated one from the Materials Project", "slab": {"atoms": 36, "thickness_A": 13.0, "surface_cell": {"a": 7.9, "b": 8.46, "gamma": 62.2}}}, "values": {"surface_energy_J_per_m2": 1.24, "work_function_eV": 3.26, "tensile_surface_stress_averaged_over_directions_N_per_m": 1.7, "outer_atoms_move_out_from_slab_middle_A": {"U": -0.26}, "moment_within_spheres_of_topmost_atoms_μB": {"U": 2.32}, "their_moment_within_spheres_in_the_crystal_μB": {"U": 2.27}}, "ground_state": {"method": "r²SCAN", "program": "dft", "energy_above_hull_meV_per_atom": 20, "magnetic_order": "antiferromagnetic"}, "notes_on_the_results": {"notes": ["Those differ slightly, which adds to the error of any difference between the runs, and can by itself fail a check.", "The cut breaks 13.5 U–In (3.19 to 3.20 Å), 13.5 U–Rh (2.96 to 3.02 Å) and 6.8 Rh–In (2.84 to 2.85 Å) bonds per nm², for the two new faces together.", "Another cut of this face gives 1.28 J/m².", "The remaining notes are on the crystal's structure and ground state.", "The ground state's moments on uranium are the spins alone, without the orbital moments that spin–orbit coupling brings. The real moments on uranium, and their order, may be quite different, and in many such metals they vanish.", "In its magnetic order, a distortion strains the crystal by up to 0.3% and shifts atoms by up to 0.04 Å, which is averaged out in the structure that is given."]}, "run_times": {"this_property": ["The learned potential PET-OMat, first guess at the structure, which DFT may not use (18 atoms): 7 s on 4 vCPUs (AMD EPYC).", "The learned potential PET-OMat, screening and relaxations of candidate slabs, 3 runs (at most 96 atoms): from 53 s (1 face) to 3.9 min (9 faces) on 16 vCPUs (AMD EPYC), summing to 6.5 min.", "r²SCAN relaxation in a fixed cell, with its SCF unconverged (36 atoms, 25 k-points, spin-polarised, cell with vacuum): 28 min on 16 vCPUs (AMD EPYC).", "r²SCAN relaxation in a fixed cell (36 atoms, 25 k-points, spin-polarised, cell with vacuum, 5 steps): 2.0 h on 32 vCPUs (AMD EPYC).", "r²SCAN single point, with its SCF unconverged (36 atoms, 49 k-points, spin-polarised, cell with vacuum): 45 min on 16 vCPUs (AMD EPYC).", "r²SCAN single point (36 atoms, 49 k-points, spin-polarised, cell with vacuum): 75 min on 32 vCPUs (Intel Xeon).", "r²SCAN single point, 6 runs (spin-polarised): from 3.5 min (18 atoms, 490 k-points) to 33 min (18 atoms, 680 k-points) on 16 vCPUs (AMD EPYC), summing to 69 min.", "r²SCAN single point, 2 runs (spin-polarised): 12 min (36 atoms, 336 k-points) and 36 min (72 atoms, 28 k-points, cell with vacuum) on 32 vCPUs.", "r²SCAN relaxation in a fixed cell (72 atoms, 15 k-points, spin-polarised, cell with vacuum, 20 steps): 72 min on 32 vCPUs (AMD EPYC).", "r²SCAN relaxation in a fixed cell, 3 runs (spin-polarised, cell with vacuum): from 6.1 min (36 atoms, 25 k-points, 5 steps) to 63 min (36 atoms, 25 k-points, 42 steps) on 16 vCPUs (AMD EPYC), summing to 79 min.", "Together these used 229 vCPU-hours.", "These runs were for 5 cuts of its faces together."]}}